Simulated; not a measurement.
{"material": "amorphous Ta₅₈Ti₄₂ oxide", "family": "optical oxide films and glasses", "design": {"base": "Ta", "second": "Ti", "second_percent": 42, "third": null, "third_percent": 0, "fourth": null, "fourth_percent": 0}, "nominal_atomic_percent": {"O": 69.6, "Ta": 17.63, "Ti": 12.77}, "method": "One cell of this glass, which learned potentials quenched from the melt and DFT then relaxed. One cell's values scatter about the glass's. Springs kept the hot anions from pairing. So fast a quench leaves more disorder than a real glass has, and the composition may really crystallise or unmix. VASP then calculated the cells in r²SCAN+rVV10 at one k-point, without spin. A cell counts as relaxed if no force is over 0.15 eV/Å. A learned potential proposes how the ions follow a strain or a field, and directions in which it slides are pinned. That can leave one cell's modulus a fifth too high. The moduli are Voigt's averages, an upper bound. Neighbours are counted within 1.32 times the cation's usual distance to its three nearest anions, and their means are over the cations. The mean bond length averages each kind of bond's median. The formation energy is from the elements' crystals and molecules, whose runs had their own cutoff and k-meshes, with no correction. The electrons' responses are plain r²SCAN's. The spectrum is of independent electrons on a finer mesh, with the empty bands raised by HSE06's shift. Tauc's line is fitted where α is 30,000 to 200,000 per cm, and no gap is given where it ends well below the cells' lowest transitions. The index is at 633 nm, from ε∞ in a finite field, with that spectrum's dispersion.", "check_against_measurements": {"summary": "Against measurements on dense films and bulk glasses of oxides and oxynitrides, this method's mean error, and its root-mean-square error in a change, were: density 1% low and 5% (45 cases); Young's modulus 18% low and 21% (29 cases); index 1% high and 3% (34 cases); dielectric constant κ 3% low and 37% (76 cases); Tauc gap 13% low and 23% (31 cases, and 1 with no value). Over amorphous materials of all sorts, they were 1% high and 2% for 50 bond lengths, and 1% high and 13% for 53 coordination numbers. No formation energy or thermal conductivity was compared.", "properties": {"density": {"bar": "met", "least_change_taken_as_resolved": "12%"}, "Young's modulus": {"bar": "missed, with an error in a change of 21% (23% among films), against a bar of 11% and 64% for predicting no change", "least_change_taken_as_resolved": "26%"}, "refractive index": {"bar": "missed, with an error in a change of 4.1% among films, against a bar of 3.5% and 19% for predicting no change", "least_change_taken_as_resolved": "7%"}, "dielectric constant κ": {"bar": "missed, with an error in a change of 37% (45% among films), against a bar of 15% and 90% for predicting no change", "least_change_taken_as_resolved": "57%"}, "Tauc gap": {"bar": "missed, with an error in a change of 23%, against a bar of 9% and 39% for predicting no change", "least_change_taken_as_resolved": "26%"}, "mean bond length": {"bar": "missed, with an error in a change of 2.7% among films, against a bar of 2% and 22% for predicting no change", "least_change_taken_as_resolved": "4%"}, "mean coordination number": {"bar": "missed, with an error in a change of 13% (15% among films), against a bar of 10% and 69% for predicting no change", "least_change_taken_as_resolved": "17%"}}}, "atoms_in_the_cell": {"O": 71, "Ta": 18, "Ti": 13}, "density_g_per_cm3": 6.216, "youngs_modulus_gpa": 81.125, "mean_coordination": 5.387, "mean_bond_length_angstrom": 1.919, "formation_energy_ev_per_atom": -3.117, "static_dielectric_constant": 23.674, "refractive_index": 2.189, "tauc_gap_ev": 4.369, "bulk_modulus_gpa": 63.623, "shear_modulus_gpa": 31.505, "electronic_dielectric_constant": 4.566, "hse06_gap_between_levels_at_gamma_ev": 4.401, "failures": [], "structure_from_the_learned_potential": {"cubic_cell_side_angstrom": 11.031, "positions_angstrom": {"O": [[1.761, 0.452, 9.096], [3.421, 7.649, 4.811], [0.01, 6.167, 5.922], [4.894, 7.072, 8.007], [9.509, 5.477, 3.174], [9.151, 2.482, 3.162], [10.482, 7.449, 1.895], [7.091, 4.166, 3.86], [3.487, 7.999, 10.124], [2.305, 6.351, 6.786], [4.623, 8.182, 2.34], [0.847, 9.271, 10.237], [1.43, 3.886, 7.229], [5.245, 4.409, 10.298], [6.971, 6.699, 3.16], [8.252, 4.398, 6.008], [2.754, 1.875, 6.63], [7.59, 7.83, 6.985], [10.287, 10.881, 2.714], [9.125, 8.246, 9.949], [6.314, 7.759, 10.157], [1.822, 1.459, 1.707], [4.803, 3.393, 5.271], [5.491, 9.587, 7.23], [4.692, 5.584, 3.175], [10.132, 8.497, 7.12], [4.913, 6.39, 0.642], [0.556, 6.891, 8.738], [4.918, 10.702, 2.661], [8.402, 3.28, 9.816], [8.051, 8.435, 1.45], [10.03, 4.556, 8.34], [0.199, 1.63, 7.204], [7.403, 5.444, 0.851], [10.075, 2.315, 0.591], [3.779, 1.804, 3.365], [4.252, 10.629, 9.297], [3.293, 3.814, 1.047], [10.568, 3.494, 5.162], [10.029, 10.556, 8.599], [6.052, 9.823, 0.468], [6.203, 1.158, 4.475], [10.364, 5.245, 0.258], [4.451, 1.307, 0.879], [2.857, 5.479, 9.373], [5.857, 3.19, 1.748], [2.323, 8.869, 8.06], [10.196, 10.665, 5.582], [2.001, 6.205, 0.837], [0.801, 3.093, 9.706], [3.261, 9.856, 0.575], [6.147, 8.913, 4.653], [6.269, 3.924, 7.489], [4.151, 10.813, 5.216], [9.063, 8.358, 4.286], [8.921, 10.867, 0.277], [6.078, 1.642, 9.691], [7.395, 0.93, 1.941], [5.696, 6.222, 5.545], [1.345, 6.293, 3.501], [1.111, 1.154, 4.618], [7.915, 10.533, 6.396], [7.551, 5.604, 8.934], [0.843, 8.81, 4.963], [2.172, 3.59, 4.327], [2.048, 10.111, 3.106], [3.492, 2.533, 9.366], [8.481, 2.065, 7.494], [0.788, 3.978, 2.171], [7.103, 9.951, 9.074], [5.433, 1.102, 6.923]], "Ta": [[0.474, 10.56, 4.131], [3.164, 0.108, 1.989], [6.216, 4.966, 2.33], [1.92, 2.18, 8.433], [3.09, 7.101, 8.388], [7.851, 9.456, 10.858], [9.251, 1.154, 1.801], [10.666, 8.601, 8.989], [8.114, 3.928, 8.008], [8.793, 7.345, 2.783], [9.661, 0.613, 7.175], [5.111, 7.423, 4.049], [5.708, 1.385, 2.672], [6.215, 4.474, 5.677], [1.564, 7.134, 5.106], [0.481, 5.817, 1.805], [10.174, 3.704, 10.319], [4.769, 8.458, 0.497]], "Ti": [[2.341, 3.034, 2.485], [4.207, 1.6, 5.539], [1.194, 2.833, 5.566], [9.151, 3.992, 4.235], [8.766, 8.919, 6.055], [5.881, 10.493, 5.594], [2.522, 9.88, 9.599], [0.476, 5.475, 7.479], [6.352, 8.293, 8.153], [4.861, 2.553, 10.611], [5.704, 0.21, 8.554], [6.486, 5.811, 10.355], [3.462, 5.328, 0.062]]}}, "structure_relaxed_by_dft": {"cubic_cell_side_angstrom": 11.024, "positions_angstrom": {"O": [[1.787, 0.429, 9.09], [3.426, 7.658, 4.832], [11.008, 6.195, 5.927], [4.898, 7.043, 8.013], [9.51, 5.477, 3.152], [9.156, 2.468, 3.19], [10.479, 7.472, 1.883], [7.087, 4.194, 3.821], [3.493, 7.945, 10.137], [2.3, 6.318, 6.792], [4.64, 8.182, 2.339], [0.852, 9.248, 10.263], [1.408, 3.881, 7.236], [5.272, 4.412, 10.278], [6.953, 6.69, 3.148], [8.229, 4.363, 5.993], [2.757, 1.895, 6.642], [7.623, 7.829, 6.956], [10.279, 10.864, 2.726], [9.108, 8.214, 9.929], [6.304, 7.757, 10.156], [1.829, 1.475, 1.698], [4.788, 3.377, 5.229], [5.513, 9.556, 7.2], [4.665, 5.594, 3.185], [10.165, 8.495, 7.119], [4.963, 6.36, 0.676], [0.536, 6.859, 8.743], [4.919, 10.697, 2.652], [8.324, 3.369, 9.844], [8.03, 8.415, 1.435], [9.986, 4.543, 8.331], [0.204, 1.606, 7.207], [7.433, 5.46, 0.826], [10.019, 2.354, 0.6], [3.766, 1.805, 3.34], [4.284, 10.556, 9.289], [3.299, 3.819, 1.026], [10.565, 3.53, 5.168], [10.019, 10.54, 8.636], [6.057, 9.846, 0.449], [6.195, 1.152, 4.473], [10.383, 5.274, 0.248], [4.469, 1.316, 0.869], [2.85, 5.444, 9.383], [5.846, 3.21, 1.751], [2.306, 8.827, 8.078], [10.182, 10.661, 5.591], [2.024, 6.24, 0.865], [0.758, 3.074, 9.692], [3.264, 9.849, 0.568], [6.162, 8.904, 4.632], [6.234, 3.914, 7.454], [4.144, 10.804, 5.212], [9.072, 8.353, 4.272], [8.924, 10.86, 0.283], [6.09, 1.624, 9.674], [7.392, 0.947, 1.952], [5.706, 6.235, 5.557], [1.338, 6.3, 3.515], [1.12, 1.151, 4.629], [7.919, 10.53, 6.403], [7.523, 5.664, 8.85], [0.87, 8.823, 5.005], [2.167, 3.579, 4.325], [2.036, 10.096, 3.086], [3.49, 2.531, 9.363], [8.467, 2.049, 7.556], [0.779, 3.985, 2.166], [7.117, 9.925, 9.048], [5.432, 1.094, 6.926]], "Ta": [[0.475, 10.547, 4.146], [3.165, 0.106, 2.002], [6.185, 5.011, 2.268], [1.898, 2.174, 8.434], [3.095, 7.064, 8.39], [7.849, 9.445, 10.845], [9.249, 1.142, 1.797], [10.664, 8.589, 8.998], [8.064, 3.922, 8.004], [8.787, 7.333, 2.771], [9.64, 0.597, 7.202], [5.105, 7.41, 4.056], [5.696, 1.408, 2.661], [6.205, 4.469, 5.625], [1.567, 7.133, 5.128], [0.483, 5.837, 1.815], [10.134, 3.733, 10.308], [4.782, 8.458, 0.497]], "Ti": [[2.331, 3.047, 2.476], [4.216, 1.603, 5.573], [1.181, 2.837, 5.57], [9.135, 3.985, 4.217], [8.799, 8.922, 6.047], [5.879, 10.475, 5.555], [2.521, 9.852, 9.618], [0.429, 5.462, 7.475], [6.369, 8.265, 8.123], [4.867, 2.556, 10.584], [5.723, 0.186, 8.553], [6.51, 5.808, 10.313], [3.46, 5.351, 0.079]]}}, "run_times": ["melt and quench on the learned potential PET-MAD-S 1.6 (with VASP's single points, to correct its pressure), 6 runs (102 atoms): 4,856 to 12,454 s each on 4 vCPUs (AMD EPYC, Intel Xeon).", "r²SCAN+rVV10 relaxation in VASP, 6 runs (102 atoms): 874 to 2,028 s each on 16 vCPUs (AMD EPYC, Intel Xeon).", "r²SCAN response to a field in VASP, 4 runs (102 atoms): 1,545 to 2,918 s each on 16 vCPUs (AMD EPYC, Intel Xeon).", "r²SCAN+rVV10 force constants in VASP, 4 runs (102 atoms): 640 to 1,084 s each on 16 vCPUs (AMD EPYC).", "r²SCAN+rVV10 elastic constants in VASP, 6 runs (102 atoms): 1,020 to 2,391 s each on 16 vCPUs (AMD EPYC, Intel Xeon).", "HSE06 levels in VASP, 4 runs (102 atoms): 311 to 452 s each on 16 vCPUs (AMD EPYC).", "r²SCAN optical spectrum in VASP, 4 runs (102 atoms): 550 to 1,140 s each on 16 vCPUs (AMD EPYC, Intel Xeon)."]}